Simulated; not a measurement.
{"formula": "LiBa2Cu3O6", "space_group": "Fmmm", "property": "altermagnetism and spin splitting", "method": {"name": "r²SCAN", "program": "dft", "known_error": "Its classing of a given order agreed with a second analysis for all 137 antiferromagnets in our tests, so it is as sure as the calculated order and structure."}, "notes": ["In the calculated order, spins are parallel out to 2.58 Å, and opposed in all of the Cu2–Cu2 pairs at 3.12 Å and in all at 4.28 Å. An element's sites are numbered as they come in the structure. The real crystal's pattern can be another.", "The remaining notes are on the crystal's structure and ground state.", "r²SCAN can choose the wrong magnetic order, or give one to a crystal that really has none."], "caution": "The crystal's structure or ground state is in some doubt; see the notes after the results.", "structure": {"cell": {"a": 8.256, "b": 11.451, "c": 13.998}, "sites": [["Li", "8i", 0, 0, 0.1662], ["Ba", "8f", 0.25, 0.25, 0.25], ["Ba", "8h", 0, 0.2696, 0], ["Cu", "8g", 0.1802, 0, 0], ["Cu", "16n", 0.1565, 0, 0.347], ["O", "16m", 0, 0.114, 0.3074], ["O", "32p", 0.1902, 0.1091, 0.0954]], "relaxed_in": "r²SCAN", "starting_structure": "a measured one from the Crystallography Open Database"}, "values": {"is_altermagnet": false, "largest_spin_moment_within_a_sphere_μB": 0.59, "best_other_order_less_best_altermagnet_meV_per_magnetic_atom": -17}, "ground_state": {"method": "r²SCAN", "program": "dft", "energy_above_hull_meV_per_atom": 0, "magnetic_order": "antiferromagnetic"}, "notes_on_the_results": {"notes": ["It isn't an altermagnet, since a translation takes one spin's atoms to the other's, which makes the two spins' bands the same at every k-point. Of the orders that were searched, the best altermagnet lies 17 meV per magnetic atom higher. That compares the best order of each sort on the structure and k-points of the search's rougher runs, and so leaves out what each gains by relaxing.", "The remaining notes are on the crystal's structure and ground state.", "Without a U, the gap in r²SCAN of a compound with moments on an open d shell can be several times too narrow."]}}